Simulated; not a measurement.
{"formula": "Cd2GeSiAs4", "space_group": "I-4", "property": "point defect", "of": {"defect": "Tm on Cd's site", "site": ["Cd", "2c", 0, 0.5, 0.25]}, "method": {"name": "r²SCAN+rVV10 supercell at one k-point, searched from several starting structures in PBEsol, corrected for its size, and set against HSE06's band edges, with the 4f electrons of Tm held in the core, as many as Tm³⁺ has", "program": "VASP 6.6.1, with our DFT code for the band edges and the permittivity, and pydefect 0.10.1 for the correction", "known_error": "This sort of defect wasn't checked systematically, but donors' levels deeper than 0.1 eV were 0.4 eV from measured ones on average, and anion vacancies' 0.6 eV; any level at which the 4f shell of Tm gains or loses an electron is missing, and so is any charge that needs one; formation energies were 0.5 eV off for Schottky and Frenkel pairs, nearly all in halides, and a like calculation of neutral oxygen vacancies was 0.8 eV off."}, "notes": ["Charges from +1 to −3 were calculated, in a supercell of 48 atoms whose images lie 10.9 Å apart. There, at one mean-value k-point, away from Γ, VASP relaxed 23 defect structures with PBEsol, and then, with r²SCAN+rVV10, the best at each charge that the defect held. A relaxation stops, often at its first step in the second functional, once it is predicted to gain under 4 meV more in the first or 8 meV in the second, and that gain is counted. One that runs out of steps may have up to 50 meV left. The size correction (after Kumagai and Oba) uses a static permittivity of 14.9 to 15.0 by axis. Of two sites it is on the one that is lowest at a charge of +1, by 0.00 eV in PBEsol. Its other charges were started only there, and on another site its levels may differ.", "Only the nearest neighbours are listed, so longer bonds may be left out."], "caution": "Some of these results are doubtful; see the notes after them.", "values": {"host_band_gap_eV": 1.01, "stable_charges": [1, 0], "transition_levels": [{"charges": "+1/0", "above_valence_band_eV": 1.0, "below_conduction_band_eV": 0.01, "kind": "shallow donor"}], "formation_energy_with_fermi_level_at_valence_band_top_eV": {"+1": 1.36, "0": 2.36, "-1": 3.83}, "formation_energy_with_fermi_level_in_mid_gap_eV": 1.86, "growth_for_these_energies": {"favours_the_defect": "most", "chemical_potentials_from_elements_at_0_K_eV": {"Tm": -3.5, "Cd": -0.31}, "in_equilibrium_with": ["solid CdSiAs₂ from the Materials Project", "solid GeAs from the Materials Project", "solid TmAs from the Materials Project"]}}, "structure": {"cell": {"a": 5.927, "c": 11.061}, "sites": [["Cd", "2a", 0, 0, 0], ["Cd", "2c", 0, 0.5, 0.25], ["Ge", "2b", 0, 0, 0.5], ["Si", "2d", 0, 0.5, 0.75], ["As", "8g", 0.2158, 0.2557, 0.6278]], "relaxed_in": "r²SCAN+rVV10", "starting_structure": "a calculated one from the Open Quantum Materials Database"}, "ground_state": {"method": "r²SCAN+rVV10", "program": "our DFT code", "energy_above_hull_meV_per_atom": 0, "magnetic_order": "none"}, "notes_on_the_results": {"notes": ["Aligned by the mean electrostatic potential, HSE06's valence-band top lies 0.16 eV below r²SCAN+rVV10's, and its conduction-band bottom 0.20 eV above r²SCAN+rVV10's, whose gap is 0.65 eV with the supercell's settings. Unless it is said below, a deep level stays put while those edges move, so its depth changes by that edge's shift.", "The level (+1/0) is shallow: no deeper state of its electron was found by a search that began in PBEsol, and a hydrogen-like model with a calculated band mass of 0.078 free-electron masses binds it by under 0.01 eV. No negative state was found to be stable in the gap (though the crossing (+1/−1) lies only 0.23 eV inside the conduction band).", "At a charge of +1, it has 4 As at 2.74 Å, where Cd had 4 As at 2.64 Å.", "At a charge of −1 it or the atoms near it can rearrange, but the best such structure that was found misses being stable by 0.46 eV where it comes nearest: it has 6 As at 2.65 to 3.10 Å, where Cd had 4 As at 2.64 Å, and lies 1.4 Å off the site, and one As atom has moved 0.9 Å towards the defect's site.", "At a charge of −3 at least one starting structure didn't settle, or rearranged the whole cell, and is left out. The 4f electrons of Tm are held in the core, so any band edge, level or trapping that they would bring is left out.", "With the Fermi level at the valence-band top, the formation energy is 5.52 eV at a charge of −2 and 6.97 eV at −3. By these runs those charges are never stable, and in a larger cell the defect may not keep them.", "The remaining notes are on the crystal's structure and ground state.", "At its size, the gap in r²SCAN+rVV10 is typically 20 to 40% too narrow, by our tests, and can be under half the real one."]}, "run_times": {"this_property": ["Our DFT code, r²SCAN single point, 2 runs (8 atoms): 8 s (4×4×4 k-mesh) and 16 s (200 k-points) on 4 vCPUs (AMD EPYC).", "Our DFT code, r²SCAN single point with band energies, 3 runs (8 atoms): from 13 s (128 k-points, bands at 3 k-points) to 30 s (128 k-points, bands at 97 k-points) on 4 vCPUs (AMD EPYC), summing to 56 s.", "Our DFT code, HSE06 single point with band energies (8 atoms, 75 k-points, bands at 2 k-points): 71 s on 16 vCPUs (AMD EPYC).", "Our DFT code, r²SCAN DFPT Γ-point phonons, permittivity and Born charges with their ground state (8 atoms, 200 k-points, further k-points of its own for the field's response): 2.4 min on 16 vCPUs (AMD EPYC).", "pydefect, finite-size charge corrections, 24 runs: 2 to 3 s each on 4 vCPUs (AMD EPYC), summing to 51 s.", "Its runs, timed or not, include those on the perfect crystal, and any on an element, but not those behind its hull of competing phases."]}}